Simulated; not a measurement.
{"formula": "Rb2UBrCl6", "space_group": "P1", "property": "effective masses", "method": {"name": "r²SCAN+U without spin–orbit coupling or phonons, as the bare bands' conductivity masses, averaged over each edge's carriers at 300 K", "program": "The DFT code and BoltzTraP2 26.3.1"}, "notes": ["A carrier's mass is the harmonic mean over directions.", "The distance to the next band is the least at one k-point, among the states within 0.1 eV of the edge.", "A density-of-states mass is that of one band with both spins which would hold as many carriers.", "The moments are held in their order, which a real crystal may have lost at 300 K. Another order, even of nearly the same energy, can halve or double a heavy mass.", "Values are capped at 50 mₑ. A heavier mass is only rough, and the interpolation's noise can make it far too light.", "These masses can depend strongly on the U, and with the same U two codes differed by a quarter in one of our tests. Real carriers in such a crystal may hop as small polarons, which are left out.", "In reality an actinide's 5f bands are much changed by spin–orbit coupling and by correlation, which are left out, so the figures for any edge that is made of them are only a rough guide.", "Coordinates of k are in the reciprocal axes of the conventional cell.", "The remaining notes are on the crystal's structure and ground state.", "The ground state's moments on uranium are the spins alone, without the orbital moments that spin–orbit coupling brings. The real moments on uranium, and their order, may be quite different, or they may vanish.", "In our tests on UO₂, CeO₂ and CeF₃, the gap in r²SCAN+U was about 1 to 3 eV too narrow (against the measured gaps in Chen and Kaltsoyannis, J. Phys. Chem. C 126, 11426, 2022; Lukens et al., Chemical Science, 2023; and Itoh et al., Journal of Luminescence, 2009).", "With spin–orbit coupling a gap in r²SCAN+U is usually too narrow, so it needn't be nearer the real one than the gap without.", "r²SCAN+U can choose the wrong magnetic order, or give one to a crystal that really has none."], "caution": "Some of these results are doubtful; see the notes after them.", "values": {"electron_mass_mₑ": 20, "electron_masses_by_direction_mₑ": {"along b": 7.1, "normal to the ab plane": "over 50", "at 2° from the normal to the bc plane": "over 50"}, "electron_density_of_states_mass_mₑ": 9.5, "effective_density_of_conduction_states_at_300_K_per_cm3": 7.4e+20, "conduction_bottom_at": "zone-boundary point k = (0, 0.5, 0)", "distance_to_the_next_conduction_band_of_its_spin_eV": 0.0, "distance_to_the_conduction_bottom_of_the_other_spin_eV": 0.49, "hole_mass_mₑ": "over 50", "hole_masses_by_direction_mₑ": {"at 4° from b": "over 50", "at 5° from the normal to the bc plane": "over 50", "normal to the ab plane": "over 50"}, "hole_density_of_states_mass_mₑ": 17, "effective_density_of_valence_states_at_300_K_per_cm3": 1.8e+21, "valence_top_at": "Γ", "distance_to_the_next_valence_band_of_its_spin_eV": 0.14, "distance_to_the_valence_top_of_the_other_spin_eV": 0.02}, "structure": {"cell": {"a": 6.549, "b": 7.219, "c": 9.143, "alpha": 107.34, "beta": 90.73, "gamma": 95.45}, "sites": [["Rb", "1a", 0, 0, 0], ["Rb", "1a", 0.508, 0.829, 0.5536], ["U", "1a", 1.0512, 0.3123, 0.4996], ["Br", "1a", 0.491, 0.9455, 0.9257], ["Cl", "1a", 0.1383, 0.9664, 0.3631], ["Cl", "1a", 0.2229, 0.4282, 0.2901], ["Cl", "1a", 0.3829, 0.3898, 0.6554], ["Cl", "1a", 0.7217, 0.2253, 0.3383], ["Cl", "1a", 0.8804, 0.1964, 0.709], ["Cl", "1a", 0.9648, 0.6611, 0.6271]], "relaxed_in": "r²SCAN+U (U = 1 eV on uranium)", "starting_structure": "a calculated one from the Alexandria database"}, "ground_state": {"method": "r²SCAN+U", "program": "dft", "energy_above_hull_meV_per_atom": 58, "magnetic_order": "ferromagnetic", "kind_of_order_is_decided_in_this_method": false}, "notes_on_the_results": {"notes": ["Electrons, whose edge lies at the zone-boundary point k = (0, 0.5, 0): 7.08 mₑ along b, 140 normal to the ab plane and 300 at 2° from the normal to the bc plane, with a harmonic mean of 19.7. Their density-of-states mass, that of one band with both spins which would hold as many carriers as all their valleys do, is 9.54 mₑ. At the edge's own wavevector, the next band of its spin lies 0.08 eV higher. Among the states within 0.1 eV of the edge, that vertical distance falls to zero. The other spin's edge lies about 0.49 eV higher.", "Holes, whose edge lies at Γ: 72 mₑ at 4° from b, 150 at 5° from the normal to the bc plane and 460 normal to the ab plane, with a harmonic mean of 130. Their density-of-states mass, that of one band with both spins which would hold as many carriers as all their valleys do, is 17.5 mₑ. At the edge's own wavevector, the next band of its spin lies 0.17 eV lower. Among the states within 0.1 eV of the edge, that vertical distance falls to about 0.14 eV. The other spin's edge lies about 0.02 eV lower.", "The gap of these bands, 0.76 eV, is well under HSE06's, 1.67, so their edges may be other states than the real ones, or have other shapes.", "The remaining notes are on the crystal's structure and ground state.", "The crystal's relaxation moved far from the starting structure.", "The magnetic order is undecided, since the lowest states are too close to rank with confidence.", "The gap depends on the order: in r²SCAN+U and on the same k-points, another state, with opposed spins and no net moment, has a gap that is 0.06 eV wider."], "on_the_method": {"known_error": "We have no test on magnets or on bands as narrow as its electrons' and holes', whose masses depend strongly on the functional and the U, and whose real carriers often hop as small polarons."}}, "run_times": {"this_property": ["r²SCAN+U single point with band energies, 4 runs (10 atoms, 96 k-points, spin-polarised): from 80 s (bands at 320 k-points) to 5.0 min (bands at 300 k-points) on 16 vCPUs, summing to 12 min.", "BoltzTraP2, band interpolation and Boltzmann transport (10 atoms, 13 bands, 334 irreducible k-points): 5 s on 4 vCPUs (AMD EPYC).", "Together these used 3.1 vCPU-hours."]}}